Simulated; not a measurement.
{"material": "amorphous Ge₃₈As₇Se₅₅", "nominal_atomic_percent": {"As": 7.0, "Ge": 38.0, "Se": 55.0}, "how_its_cells_were_made": "A learned potential (a NEP) cooled 6 melts of about 99 atoms (starting temperature 1200 K) at 0.7 K/ps, under 0.3 GPa, and another, PET-MAD, annealed them. VASP, in r²SCAN+rVV10 without spin, then relaxed each glass's atoms and volume at 0 K. The melts were cooled under a load, which was chosen to bring six trial glasses near their measured densities. So fast a quench leaves more disorder than a real glass has, and the composition may really crystallise or unmix.", "cell": "Number 1 of 6. One cell's values scatter about the glass's.", "atoms_in_the_cell": {"As": 6, "Ge": 37, "Se": 53}, "structure": {"method": "A learned potential's quench, last relaxed in r²SCAN+rVV10 by our DFT code.", "cubic_cell_side_angstrom": 13.849, "positions_angstrom": {"As": [[9.13, 6.48, 0.06], [13.11, 5.57, 13.25], [9.65, 5.22, 2.13], [11.12, 5.11, 8.61], [0.46, 9.08, 1.13], [3.21, 5.52, 0.66]], "Ge": [[10.84, 3.33, 1.15], [5.35, 10.02, 4.92], [0.86, 11.53, 11.0], [0.3, 1.3, 6.33], [5.89, 3.85, 4.51], [1.79, 3.94, 4.78], [8.3, 0.57, 13.4], [13.62, 11.75, 3.53], [12.28, 10.27, 1.86], [4.23, 0.36, 2.93], [12.08, 1.01, 7.65], [2.86, 11.84, 2.35], [4.36, 6.82, 6.2], [2.5, 8.52, 12.24], [3.91, 11.96, 13.06], [11.06, 0.01, 2.51], [12.53, 0.82, 12.82], [9.2, 10.6, 4.74], [13.76, 11.55, 7.22], [8.01, 9.87, 11.37], [7.43, 5.55, 7.79], [1.63, 5.33, 12.49], [8.06, 7.53, 9.29], [11.11, 9.2, 9.14], [2.3, 9.56, 6.2], [0.33, 3.54, 9.27], [1.45, 0.85, 12.3], [13.65, 6.75, 1.49], [6.43, 12.98, 6.85], [4.01, 0.53, 12.46], [11.59, 6.56, 2.79], [8.44, 1.85, 8.06], [10.96, 11.29, 13.78], [6.03, 5.37, 13.75], [6.85, 13.33, 10.39], [10.64, 6.35, 6.49], [6.84, 1.73, 1.36]], "Se": [[4.94, 11.09, 1.13], [9.86, 9.37, 12.77], [4.68, 12.27, 5.44], [2.52, 6.71, 10.75], [11.78, 12.54, 8.12], [2.07, 7.09, 6.56], [0.6, 10.05, 8.86], [11.67, 12.49, 11.89], [1.59, 13.66, 10.07], [5.54, 12.11, 8.88], [8.58, 9.92, 9.01], [11.63, 12.87, 4.55], [1.65, 5.75, 2.6], [10.32, 6.87, 10.13], [12.34, 2.11, 9.76], [6.36, 1.52, 7.0], [9.35, 12.62, 1.3], [1.51, 13.1, 6.35], [13.21, 3.52, 0.75], [1.9, 3.36, 11.1], [10.22, 2.11, 13.01], [10.09, 2.09, 3.02], [1.7, 12.36, 0.02], [5.11, 5.19, 7.81], [4.43, 1.72, 0.73], [9.02, 0.19, 9.68], [3.37, 9.35, 3.84], [8.49, 5.6, 5.68], [8.6, 12.37, 6.31], [10.25, 2.06, 6.52], [4.98, 6.12, 4.05], [7.1, 11.86, 12.27], [5.92, 1.46, 11.28], [8.16, 3.87, 9.34], [3.52, 10.39, 11.19], [3.75, 2.38, 4.4], [13.42, 5.76, 8.8], [10.54, 8.7, 6.75], [7.06, 7.4, 0.86], [6.7, 4.02, 2.08], [6.63, 0.36, 3.28], [5.45, 8.83, 7.0], [10.55, 8.69, 2.57], [0.14, 8.83, 12.63], [1.8, 2.72, 7.59], [13.04, 0.18, 1.32], [3.63, 7.89, 0.39], [8.12, 4.69, 12.66], [7.25, 9.64, 3.65], [0.03, 2.25, 4.24], [13.61, 9.95, 5.39], [6.66, 7.9, 11.17], [12.35, 5.82, 4.95]]}}, "density": {"method": "The volume that VASP's r²SCAN+rVV10 gave after the learned potential's quench.", "known_error": "It was about 4% under the measured density in 32 chalcogenide glasses and films.", "g_per_cm3": 4.58}, "thermal_conductivity": {"method": "Calculated by the harmonic theory of Allen and Feldman, in r²SCAN+rVV10 without spin, by our plane-wave PAW DFT code. That relaxed the cell's atoms again at its volume, to 0.003 eV/Å, and found its force constants by perturbation theory, at 300 eV and Γ. They were interpolated to 4×4×4 wavevectors, with the long-ranged forces of the Born charges. A mode's diffusivity sums its couplings to the others by the heat flux, and we gave that sum's delta function a Gaussian's standard deviation of 0.42 meV, which is four spacings of the lower half of the modes. The modes have Bose–Einstein statistics, and the structure is frozen at every temperature. Anharmonicity, the long free paths of sound waves, any electrons' heat and a film's interfaces are left out.", "known_error": "It usually reads low, and it failed its check on changes. For about 35 chalcogenide glasses and films at room temperature, it gave a median of about 0.75 of the measured value, and 0.6 to 1.15 for eight in ten. Most bulk selenides read about 0.7, as did Ge₂Sb₂Te₅, the best-measured film, while one laboratory's films and two Te-rich glasses mostly read high. It followed the changes among bulk Ge–Ga–Se glasses, but among like tellurides it did worse than assuming none. Other temperatures are unchecked, and many such glasses soften or crystallise below 600 K.", "at_300_k_w_per_m_k": 0.19, "along_x_y_and_z_at_300_k_w_per_m_k": [0.171, 0.227, 0.172], "by_temperature_w_per_m_k": {"100 K": 0.169, "150 K": 0.181, "200 K": 0.186, "250 K": 0.189, "300 K": 0.19, "400 K": 0.192, "500 K": 0.193, "600 K": 0.193}}, "dielectric_response": {"method": "Perturbation theory in r²SCAN+rVV10 by our DFT code, on one shifted k-point, with the ions' part from the harmonic modes at Γ. One soft mode can dominate that part in a cell.", "known_error": "These weren't checked against measurements, and defect levels in a quenched cell's gap can inflate them. In 99 chalcogenide cells the electronic constant was a median 6% above that of a method in VASP, and the static one 9%. In this cell, the program warned that the k-points may be too few for this response.", "electronic_dielectric_constant": 9.82, "static_dielectric_constant": 19.0, "mean_born_charges_e": {"As": 0.65, "Ge": 2.27, "Se": -1.66}}, "run_times": ["r²SCAN+rVV10 relaxation, perturbation theory with a field and Allen–Feldman sums in our DFT code (96 atoms): 804 s on 16 vCPUs (AMD EPYC)."]}